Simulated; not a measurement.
{"formula": "K6Ti2O7", "space_group": "P2_1/c", "property": "orbital make-up of the electronic states", "method": {"name": "r²SCAN, with Löwdin's projections of the states", "program": "our DFT code", "known_error": "In our tests on 61 crystals, our DFT code and VASP agreed within 0.05 eV on a centre and 1 point on a share nine times in ten, but another choice of orbitals often changes a share by 10 to 60% of itself, and typically moves a centre by 0.1 eV, or by 0.3 for an early metal's d and 0.7 for a metal's p."}, "notes": ["Our DFT code projects the states on free atoms' orbitals, made orthogonal by Löwdin's method, and our own script averages over energy, so counts and shares are approximate.", "A shell's centre is the mean energy of the middle 80% of its filled states, over all its element's atoms, and its marks are the means around their 10% and 90% points. Its count includes its share of the bonds, so a formally empty shell has one too.", "What a shell has below the lowest energy that is counted, as in the 2s bands of N, O and F, is left out, so its count can be short.", "Energies are from the valence-band top, and states are counted down to −12 eV, or −17 for K 3p. A shell may have gaps between its marks, so its centre is a mean and needn't be a level. Weight in a distant band can pull a mark far out, and the centre too.", "The shares of the highest filled and the lowest empty state are means over any states that are degenerate with them. Those within 0.3 eV can differ, since a flatter band nearby can outweigh that state.", "The remaining notes are on the crystal's structure and ground state.", "In a wide-gap oxide of Ti, V, Nb, Ta, Mo or W, the gap in r²SCAN is typically 0 to 15% below the measured edge of absorption, by our tests."], "caution": "Some of these results are doubtful; see the notes after them.", "structure": {"cell": {"a": 6.552, "b": 9.267, "c": 11.287, "beta": 123.36}, "sites": [["K", "4e", 0.09, 0.2047, 0.2187], ["K", "4e", 0.2948, 0.526, 0.0455], ["K", "4e", 0.4428, 0.1562, 0.067], ["Ti", "4e", 0.1914, 0.6447, 0.6337], ["O", "2a", 0, 0, 0], ["O", "4e", 0.0013, 0.1986, 0.4275], ["O", "4e", 0.2618, 0.5969, 0.8065], ["O", "4e", 0.4655, 0.6745, 0.6356]], "relaxed_in": "r²SCAN", "starting_structure": "a calculated one from the Materials Project"}, "values": {"filled_shells": {"K 3p": {"electrons_per_atom": 6.0, "centre_eV": -12.11, "lower_mark_eV": -12.6, "upper_mark_eV": -11.6}, "Ti 3d": {"electrons_per_atom": 2.2, "centre_eV": -1.76, "lower_mark_eV": -2.7, "upper_mark_eV": -1.2}, "O 2p": {"electrons_per_atom": 5.1, "centre_eV": -1.09, "lower_mark_eV": -2.3, "upper_mark_eV": -0.2}}, "shares_within_0.3_eV_of_the_valence_band_top_percent": {"O 2p": 97, "the rest": 3}, "shares_within_0.3_eV_of_the_conduction_band_bottom_percent": {"Ti 3d": 3, "O 2p": 2, "the rest": 95}, "shares_of_the_highest_filled_state_percent": {"O 2p": 97, "the rest": 3}, "shares_of_the_lowest_empty_state_percent": {"Ti 3d": 1, "O 2p": 1, "the rest": 98}}, "ground_state": {"method": "r²SCAN", "program": "our DFT code", "energy_above_hull_meV_per_atom": 3, "magnetic_order": "none"}, "notes_on_the_results": {"notes": ["The highest energy at which K 3p holds most of the states is −11.41 eV, and the next band begins 8.35 eV above that.", "The rest of the states lies in shells that aren't named, such as most elements' outer s, or in no orbital, as between the atoms. At the conduction-band bottom it is so large that the named shells are a poor description. Most metals' empty p shells aren't projected on, so their neighbours' counts and shares take in part of that weight.", "The remaining notes are on the crystal's structure and ground state.", "The crystal's relaxation began in space group Pc with 30 atoms in the primitive cell, and ended within 0.03 Å of the higher symmetry of space group P2_1/c."]}, "run_times": {"this_property": ["Our DFT code, r²SCAN single point with density of states (30 atoms, 36 k-points, 324-point k-mesh for the density of states): 2.7 min on 16 vCPUs (AMD EPYC)."]}}